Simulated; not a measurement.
{"formula": "IrSb2", "space_group": "P2_1/c", "property": "refractive index and optical absorption", "method": {"name": "r²SCAN by independent particles, moved to HSE06's gap, without excitons, local fields, phonons or spin–orbit coupling", "program": "our DFT code", "known_error": "In our tests on 54 crystals with direct gaps over 1.2 eV, it missed the refractive index measured below the gap by 3% on average, while Abbe numbers were about a quarter too high, and absorption near the edge was often only half the measured."}, "notes": ["If p, d or f levels of Ir and Sb form a band edge, spin–orbit coupling mixes them, which can brighten a weak or forbidden transition, though not one that parity forbids.", "The onsets share the error of HSE06's gap. In our tests on nine compounds of Pd, Pt or Ir without moments, none an oxide, fluoride or chloride, HSE06 missed the measured gap by 0.3 eV on average, either way.", "Coordinates of k are in the reciprocal axes of the conventional cell."], "caution": "The crystal's structure or ground state is in some doubt; see the notes after the results.", "structure": {"cell": {"a": 6.647, "b": 6.594, "c": 6.746, "beta": 114.76}, "sites": [["Ir", "4e", 0.2287, 0.0007, 0.21], ["Sb", "4e", 0.1555, 0.6372, 0.3225], ["Sb", "4e", 0.3505, 0.1338, 0.6223]], "relaxed_in": "r²SCAN", "starting_structure": "a calculated one from the Materials Project"}, "values": {"refractive_index_at_long_wavelengths": 4.41, "electronic_permittivity": 19.4, "refractive_index_at_589_nm": 4.8, "refractive_index_at_589_nm_by_polarisation": {"along b": 4.66, "perpendicular to the bc plane": 4.93, "along c": 4.86}, "birefringence_at_long_wavelengths": 0.208, "birefringence_at_589_nm": 0.268, "abbe_number": null, "onset_of_direct_absorption_at_1_per_μm_eV": 1.29, "onset_above_band_gap_eV": 0.52, "onset_of_direct_absorption_at_10_per_μm_eV": 1.45, "direct_absorption_at_589_nm_per_μm": 33, "efficiency_of_an_ideal_solar_cell_0.5_μm_thick_by_direct_absorption_percent": 16.3}, "ground_state": {"method": "r²SCAN", "program": "our DFT code", "energy_above_hull_meV_per_atom": 0, "magnetic_order": "none"}, "notes_on_the_results": {"notes": ["Every transition is moved up by 0.25 eV, which makes the least direct gap 1.07 eV, as in HSE06. The band gap in HSE06 is 0.76 eV, and without phonons nothing is absorbed between the two.", "The transition across r²SCAN's least direct gap, at a point near k = (0.03, 0, 0.34), is weak: its Kane energy 2|p|²/m is 0.04 eV, as a mean over polarisations. The first transition at that point whose mean Kane energy is 1 eV or more lies 1.31 eV higher.", "The polarisations' onsets lie close together: their spread, from where one reaches 1 per μm to where all do, is 0.06 eV.", "Up to 8 eV, the mean ε₂, smoothed, has a peak of 28 at 3.7 eV.", "Light of 589 nm lies above the direct gap, so the index there is the real part of a complex one, which we haven't tested and which can change fast with the wavelength. The mean index doesn't rise from 656 nm to 486, where it is 5.15 and 4.71, so it has no Abbe number.", "Sunlight (AM1.5G) offers 56.8 mA/cm² above the band gap of 0.76 eV, of which a film 500 nm thick on a mirror, with no reflection at its front, absorbs 37.5 by direct transitions. With only the radiative loss of a perfect absorber with that gap, a film's efficiency would be 16.3%. With so indirect a gap a real film also absorbs with a phonon's help, as silicon does, and could be far more efficient.", "Spin–orbit coupling, which is left out, widens the band gap by 0.05 eV, but hardly changes the least direct one.", "The remaining notes are on the crystal's structure and ground state.", "An estimate puts this formula's other structure higher. It rests on a stored DFT result in ABINIT's r²SCAN, shifted by a fit to the scale of our DFT code's r²SCAN. Only the shift depends on a structure that a learned potential relaxed.", "Without spin–orbit coupling, a narrow gap in r²SCAN of a compound of Sb, Te, Hg or Tl can be too wide as well as too narrow."]}, "run_times": {"this_property": ["Our DFT code, HSE06 single point with band energies (12 atoms, 64 k-points, bands at 8 k-points): 49 s on 16 vCPUs (AMD EPYC).", "Our DFT code, r²SCAN single point with independent-particle optics, 2 runs (12 atoms, 128 k-points): 26 s (1 k-point for the optics, 38 empty bands) and 18 min (71 empty bands) on 4 vCPUs (AMD EPYC).", "Together these used 86 vCPU-minutes."]}}